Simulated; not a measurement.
{"series": "Adatoms on one layer of pseudomorphic Au on Ru(0001)", "what_changes": "the adatom", "about": "These values are gathered from the members' own records, and the series may have further members that aren't given here. A pair of members is compared in the methods that have both. The methods disagree on it if two put it in opposite orders, each by more than any stated margin, and it's otherwise too close to tell if one is within that margin. Signs are counted likewise. A percentage is null where the mean size is within the margin. Agreement between methods doesn't show that they're right.", "quantities": [{"quantity": "barrier for hopping, in the easiest direction, in eV", "methods_and_checks": ["Plane-wave PAW in the DFT code. Sites and paths were searched on a learned potential that was corrected to each member's first method, and were converged in every semilocal one, while any hybrid's values are single points. A barrier for hopping is the highest saddle on the lowest route that was found from the adatom's lowest site to a copy of it, less that site's energy. On flat faces, mostly of metals, r²SCAN+rVV10's barriers have a median error of 26% against 87 measurements, which misses our mark of 20%. No strained, capped, alloyed or partly covered metal was among them."], "members": [{"member": "Co", "note": "Its own record lists a doubt.", "r²SCAN+rVV10": 0.081, "PBEsol": 0.097, "RPBE": 0.111}, {"member": "Cu", "r²SCAN+rVV10": 0.093, "PBEsol": 0.104, "RPBE": 0.047}, {"member": "Mo", "r²SCAN+rVV10": 0.034, "PBEsol": 0.039, "RPBE": 0.116}, {"member": "Ru", "r²SCAN+rVV10": 0.043, "PBEsol": 0.059, "RPBE": 0.22}, {"member": "W", "note": "Its own record lists a doubt, and the adatom is only metastable on the surface. A rearranged structure has an adsorption energy of -6.90 eV in r²SCAN+rVV10.", "r²SCAN+rVV10": 0.131, "PBEsol": 0.146, "RPBE": 0.473}, {"member": "Au", "r²SCAN+rVV10": 0.086, "PBEsol": 0.095, "RPBE": 0.068}], "agreement": {"margin": 0.02, "all methods": {"on_each_member's_sign": {"agree": 6, "disagree": 0}, "on_each_pair's_order": {"agree": 5, "disagree": 5, "too_close_to_tell": 5}}, "PBEsol against r²SCAN+rVV10": {"on_each_member's_sign": {"agree": 6, "disagree": 0}, "on_each_pair's_order": {"agree": 11, "disagree": 0, "too_close_to_tell": 4}, "mean_difference": 0.012, "mean_absolute_difference_as_percent_of_the_mean_size": 15.4, "mean_absolute_difference_in_changes_between_members_as_percent_of_their_mean_size": 12.5}, "RPBE against r²SCAN+rVV10": {"on_each_member's_sign": {"agree": 6, "disagree": 0}, "on_each_pair's_order": {"agree": 5, "disagree": 5, "too_close_to_tell": 5}, "mean_difference": 0.0945, "mean_absolute_difference_as_percent_of_the_mean_size": 148.5, "mean_absolute_difference_in_changes_between_members_as_percent_of_their_mean_size": 402.7}}}, {"quantity": "barrier for exchange with a surface atom, in eV", "methods_and_checks": ["Plane-wave PAW in the DFT code. Sites and paths were searched on a learned potential that was corrected to each member's first method, and were converged in every semilocal one, while any hybrid's values are single points. In an exchange the adatom takes a surface atom's place, and that atom becomes the adatom. On flat faces, mostly of metals, r²SCAN+rVV10's barriers have a median error of 26% against 87 measurements, which misses our mark of 20%. No strained, capped, alloyed or partly covered metal was among them."], "members": [{"member": "Co", "note": "Its own record lists a doubt.", "r²SCAN+rVV10": 0.856, "PBEsol": 0.934, "RPBE": 0.459}, {"member": "Mo", "RPBE": 0.378}, {"member": "W", "note": "Its own record lists a doubt, and the adatom is only metastable on the surface. A rearranged structure has an adsorption energy of -6.90 eV in r²SCAN+rVV10.", "r²SCAN+rVV10": 0.412, "PBEsol": 0.443, "RPBE": 0.161}], "agreement": {"margin": 0.02, "all methods": {"on_each_member's_sign": {"agree": 2, "disagree": 0}, "on_each_pair's_order": {"agree": 1, "disagree": 0}}, "r²SCAN+rVV10 against RPBE": {"on_each_member's_sign": {"agree": 2, "disagree": 0}, "on_each_pair's_order": {"agree": 1, "disagree": 0}, "mean_difference": 0.324, "mean_absolute_difference_as_percent_of_the_mean_size": 104.5, "mean_absolute_difference_in_changes_between_members_as_percent_of_their_mean_size": 49.0}, "PBEsol against RPBE": {"on_each_member's_sign": {"agree": 2, "disagree": 0}, "on_each_pair's_order": {"agree": 1, "disagree": 0}, "mean_difference": 0.379, "mean_absolute_difference_as_percent_of_the_mean_size": 122.1, "mean_absolute_difference_in_changes_between_members_as_percent_of_their_mean_size": 64.8}}}, {"quantity": "adsorption energy, in eV", "methods_and_checks": ["Plane-wave PAW in the DFT code. Sites and paths were searched on a learned potential that was corrected to each member's first method, and were converged in every semilocal one, while any hybrid's values are single points. An adsorption energy is from the clean slab and the free atom, and is negative where the atom binds. Against 26 measured adsorption energies of metal atoms, nearly all on metals, r²SCAN+rVV10's median error is 26% (0.53 eV; always guessing the measured median gives 15%), and it binds too strongly in 21. That misses our mark of 10%."], "members": [{"member": "Co", "note": "Its own record lists a doubt.", "r²SCAN+rVV10": -2.815, "PBEsol": -2.947, "RPBE": -2.099}, {"member": "Cu", "r²SCAN+rVV10": -2.843, "PBEsol": -2.782, "RPBE": -1.972}, {"member": "Mo", "r²SCAN+rVV10": -2.236, "PBEsol": -2.49, "RPBE": -1.778}, {"member": "Ru", "r²SCAN+rVV10": -2.82, "PBEsol": -3.161, "RPBE": -2.237}, {"member": "W", "note": "Its own record lists a doubt, and the adatom is only metastable on the surface. A rearranged structure has an adsorption energy of -6.90 eV in r²SCAN+rVV10.", "r²SCAN+rVV10": -2.679, "PBEsol": -3.059, "RPBE": -2.749}, {"member": "Au", "r²SCAN+rVV10": -2.735, "PBEsol": -2.618, "RPBE": -1.754}], "agreement": {"margin": 0.02, "all methods": {"on_each_member's_sign": {"agree": 6, "disagree": 0}, "on_each_pair's_order": {"agree": 7, "disagree": 7, "too_close_to_tell": 1}}, "PBEsol against r²SCAN+rVV10": {"on_each_member's_sign": {"agree": 6, "disagree": 0}, "on_each_pair's_order": {"agree": 9, "disagree": 5, "too_close_to_tell": 1}, "mean_difference": -0.155, "mean_absolute_difference_as_percent_of_the_mean_size": 8.0, "mean_absolute_difference_in_changes_between_members_as_percent_of_their_mean_size": 107.8}, "RPBE against r²SCAN+rVV10": {"on_each_member's_sign": {"agree": 6, "disagree": 0}, "on_each_pair's_order": {"agree": 7, "disagree": 7, "too_close_to_tell": 1}, "mean_difference": 0.59, "mean_absolute_difference_as_percent_of_the_mean_size": 22.8, "mean_absolute_difference_in_changes_between_members_as_percent_of_their_mean_size": 187.3}}}]}